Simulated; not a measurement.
{"formula": "Ba2NiRhIn4", "space_group": "Amm2", "property": "optical response and colour of a metal", "method": {"name": "r²SCAN", "program": "dft", "known_error": "In our tests on 21 metals, its reflectance near 633 nm missed the measured one by 4 percentage points in the median, but by 19 to 28 in copper, TiN and AuAl₂, and in an earlier test by 38 in VN."}, "notes": ["The spectrum is that of independent particles, without local fields or spin–orbit coupling. The free electrons' damping isn't calculated, but taken as 0.1 eV. The transitions between bands are smeared by 0.1 eV, and their lifetimes, which would smooth peaks and dips, are left out.", "A reflectance is a flat surface's at normal incidence, and the colour is that of its mirror reflection in daylight. They and ε are means over polarisations. The film is free-standing and has that mean ε, and the sunlight is AM1.5G. The sphere is far smaller than the wavelength, and a value for a range is a mean over photon energy. The dip is the lowest clear local minimum from 390 to 750 nm, and its place is only rough.", "The lowest plasmon is taken as the first energy at which ε₁ rises through zero with an ε₂ under 2, or under 5 if that zero is sharp. The strongest peak of energy loss can lie far higher. Over 8 eV ε₁ often grazes zero, so the plasmon can be many eV wide, and another zero could have counted. Its energy hasn't been tested against measurement."], "structure": {"cell": {"a": 7.897, "b": 4.504, "c": 11.721}, "sites": [["Ba", "2a", 0, 0, 0], ["Ba", "2b", 0.5, 0, 0.0907], ["Ni", "2a", 0, 0, 0.2653], ["Rh", "2b", 0.5, 0, 0.8285], ["In", "4c", 0.1891, 0, 0.7157], ["In", "4c", 0.3025, 0, 0.3716]], "relaxed_in": "r²SCAN", "starting_structure": "a calculated one from the Open Quantum Materials Database"}, "values": {"unscreened_plasma_energy_of_free_electrons_eV": 3.67, "least_unscreened_plasma_energy_over_polarisations_eV": 3.42, "polarisation_of_plasmon_and_onset": "along b", "lowest_plasmon_eV": 10.57, "interband_onset_eV": null, "reflectance_percent": {"450 nm": 47, "550 nm": 44, "633 nm": 51, "650 nm": 52}, "permittivity_at_633_nm": {"ε1": -3.1, "ε2": 12}, "dip_in_reflectance": {"wavelength_nm": 520, "reflectance_percent": 43}, "interband_ε2": {"0.5 eV": 60, "0.75 eV": 38, "1 eV": 36, "1.25 eV": 22, "1.5 eV": 17, "2 eV": 12, "3 eV": 12, "5 eV": 5.9}, "plasmonic_quality_−ε1/ε2_at_633_nm": 0.25, "colour_CIELAB": {"L*": 73, "a*": 6, "b*": -1, "C*": 6}, "sunlight_absorbed_by_an_opaque_piece_percent": 43, "daylight_through_a_10_nm_film_percent": 38, "width_of_hyperbolic_range_eV": 0.0, "absorption_of_a_small_sphere_in_water_um2_per_um3": {"400 to 700 nm": 21, "700 to 1350 nm": 7.1}, "mean_interband_ε2_from_800_to_2500_nm": 33}, "ground_state": {"method": "r²SCAN", "program": "dft", "energy_above_hull_meV_per_atom": 48, "magnetic_order": "none"}, "notes_on_the_results": {"notes": ["The free electrons' plasma energy is 3.67 eV (3.7 along a, 3.9 along b and 3.4 along c). The plasmon is given for light polarised along b, where the crystal conducts best. That polarisation's ε₁ first rises through zero at 0.77 eV, but with an ε₂ of 42 that is too damped to count as a plasmon. The lowest zero that is sharp, or has little loss, is the plasmon at 10.57 eV.", "For light polarised along b, the ε₂ of the transitions between bands is already over 1 at 0.3 eV, the lowest energy that is looked at, so no onset is given. A clear window, in which it stays under 1 just above the plasmon, is looked for only where the plasmon lies under 5 eV.", "At 633 nm, by axis, ε is −0.52 + 9.0i along a, −4.4 + 12i along b and −4.3 + 16i along c. Depending on the polarisation, it reflects 42% along a, 54% along b and 56% along c, a contrast of 14 points.", "The absorption of a small sphere of it in water has no strong, clear peak between 0.5 and 5 eV, but rises to 79 μm² per μm³ by 5 eV. The sphere's plasmon needs ε₁ near −3.5 and a small ε₂.", "From 1.99 eV to 2.90 eV, ε₁ is negative for one polarisation and positive for another, and that is the widest of several such stretches. But to count as hyperbolic it has to be larger in size than ε₂ in both, and no such range is 0.05 eV wide. Within that stretch it comes nearest at 2.19 eV, where ε is 2.8 + 9.5i along a, −2.4 + 9.6i along b and −3.6 + 12i along c."]}, "run_times": {"this_property": ["r²SCAN single point with independent-particle optics (8 atoms, 288 k-points, 144-point k-mesh for the optics, 133 bands, k·p interpolation between the k-points): 1.9 min on 4 vCPUs (AMD EPYC)."]}}